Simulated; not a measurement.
{"material": "amorphous Hf₇₂Al₂₀La₈ oxide", "family": "amorphous high-κ oxides", "design": {"base": "Hf", "second": "Al", "second_percent": 20, "third": "La", "third_percent": 8, "fourth": null, "fourth_percent": 0, "nitrogen": 0}, "nominal_atomic_percent": {"Al": 6.99, "Hf": 25.17, "La": 2.8, "O": 65.03}, "method": "One cell of this glass, which learned potentials quenched from the melt and DFT then relaxed. One cell's values scatter about the glass's. Springs kept the hot anions from pairing. So fast a quench leaves more disorder than a real glass has, and the composition may really crystallise or unmix. VASP then calculated the cells in r²SCAN+rVV10 at one k-point, without spin. A cell counts as relaxed if no force is over 0.15 eV/Å. A learned potential proposes how the ions follow a strain or a field, and directions in which it slides are pinned. That can leave one cell's modulus a fifth too high. The moduli are Voigt's averages, an upper bound. Neighbours are counted within 1.32 times the cation's usual distance to its three nearest anions, and their means are over the cations. The mean bond length averages each kind of bond's median. The formation energy is from the elements' crystals and molecules, whose runs had their own cutoff and k-meshes, with no correction. The electrons' responses are plain r²SCAN's. The spectrum is of independent electrons on a finer mesh, with the empty bands raised by HSE06's shift. Tauc's line is fitted where α is 30,000 to 200,000 per cm, and no gap is given where it ends well below the cells' lowest transitions. The index is at 633 nm, from ε∞ in a finite field, with that spectrum's dispersion.", "check_against_measurements": {"summary": "Against measurements on dense films and bulk glasses of oxides and oxynitrides, this method's mean error, and its root-mean-square error in a change, were: density 1% low and 5% (45 cases); Young's modulus 18% low and 21% (29 cases); index 1% high and 3% (34 cases); dielectric constant κ 3% low and 37% (76 cases); Tauc gap 13% low and 23% (31 cases, and 1 with no value). Over amorphous materials of all sorts, they were 1% high and 2% for 50 bond lengths, and 1% high and 13% for 53 coordination numbers. No formation energy or thermal conductivity was compared.", "properties": {"density": {"bar": "met", "least_change_taken_as_resolved": "12%"}, "Young's modulus": {"bar": "missed, with an error in a change of 21% (23% among films), against a bar of 11% and 64% for predicting no change", "least_change_taken_as_resolved": "26%"}, "refractive index": {"bar": "missed, with an error in a change of 4.1% among films, against a bar of 3.5% and 19% for predicting no change", "least_change_taken_as_resolved": "7%"}, "dielectric constant κ": {"bar": "missed, with an error in a change of 37% (45% among films), against a bar of 15% and 90% for predicting no change", "least_change_taken_as_resolved": "57%"}, "Tauc gap": {"bar": "missed, with an error in a change of 23%, against a bar of 9% and 39% for predicting no change", "least_change_taken_as_resolved": "26%"}, "mean bond length": {"bar": "missed, with an error in a change of 2.7% among films, against a bar of 2% and 22% for predicting no change", "least_change_taken_as_resolved": "4%"}, "mean coordination number": {"bar": "missed, with an error in a change of 13% (15% among films), against a bar of 10% and 69% for predicting no change", "least_change_taken_as_resolved": "17%"}}}, "atoms_in_the_cell": {"Al": 7, "Hf": 26, "La": 3, "O": 67}, "density_g_per_cm3": 8.273, "mean_coordination": 6.028, "mean_bond_length_angstrom": 2.099, "formation_energy_ev_per_atom": -3.652, "static_dielectric_constant": 18.574, "refractive_index": 2.03, "tauc_gap_ev": 5.516, "electronic_dielectric_constant": 4.011, "hse06_gap_between_levels_at_gamma_ev": 5.456, "failures": ["It gave no elastic constants. They came out unstable, which this method's noise can cause."], "structure_from_the_learned_potential": {"cubic_cell_side_angstrom": 10.837, "positions_angstrom": {"Al": [[8.341, 0.761, 10.711], [3.846, 4.251, 6.981], [10.422, 0.434, 1.711], [5.514, 7.606, 3.641], [3.23, 4.467, 10.183], [9.296, 2.496, 8.027], [5.11, 4.762, 4.58]], "Hf": [[7.549, 1.767, 2.648], [5.876, 3.044, 8.78], [0.161, 2.836, 10.452], [3.678, 6.469, 1.452], [8.143, 8.932, 4.244], [5.553, 10.308, 8.841], [2.392, 7.116, 8.345], [1.172, 3.08, 3.411], [0.246, 6.502, 10.399], [7.162, 7.199, 10.343], [4.301, 1.841, 3.523], [9.349, 4.77, 1.607], [5.421, 10.266, 5.467], [0.862, 4.146, 6.601], [10.074, 0.873, 4.869], [0.538, 10.125, 9.795], [8.362, 10.067, 7.534], [6.132, 4.541, 1.285], [7.118, 2.306, 5.956], [5.669, 7.373, 6.849], [0.113, 8.721, 6.28], [0.391, 6.56, 3.689], [5.723, 9.796, 1.491], [9.12, 6.271, 7.731], [8.289, 5.514, 4.972], [9.511, 8.539, 1.364]], "La": [[3.276, 1.194, 0.226], [2.368, 0.679, 6.969], [2.276, 9.53, 3.405]], "O": [[6.535, 3.529, 10.556], [7.525, 0.057, 9.248], [2.095, 6.9, 2.517], [3.99, 4.479, 0.95], [0.261, 6.17, 8.39], [7.382, 6.308, 6.617], [6.92, 0.545, 1.044], [2.426, 6.049, 10.377], [9.586, 7.989, 3.291], [8.871, 10.628, 3.125], [9.563, 10.294, 0.211], [4.202, 0.116, 2.192], [2.544, 3.004, 6.9], [9.387, 7.621, 10.375], [3.648, 0.308, 4.844], [6.656, 8.506, 8.642], [7.764, 5.883, 1.052], [6.158, 1.166, 4.387], [10.458, 10.378, 8.086], [4.494, 8.196, 2.248], [4.92, 1.388, 9.259], [7.803, 5.845, 9.11], [2.376, 5.455, 7.184], [4.771, 9.787, 10.578], [6.588, 0.474, 6.875], [9.326, 1.865, 9.667], [0.89, 10.493, 5.398], [9.301, 8.265, 7.658], [10.564, 6.578, 1.558], [2.12, 3.146, 10.184], [9.3, 9.901, 5.607], [4.787, 5.589, 6.097], [9.522, 4.585, 6.489], [7.792, 3.723, 2.255], [9.65, 5.154, 3.549], [8.541, 2.174, 4.401], [2.647, 2.212, 2.458], [4.409, 10.007, 7.228], [5.013, 5.837, 3.112], [0.444, 9.606, 1.839], [9.913, 6.958, 5.576], [1.195, 4.861, 4.553], [0.498, 2.468, 5.344], [0.761, 0.984, 0.356], [5.633, 2.672, 2.276], [0.304, 3.629, 1.716], [4.304, 7.299, 8.266], [9.16, 1.729, 1.3], [6.276, 9.447, 3.56], [1.756, 8.661, 7.36], [5.433, 6.474, 0.274], [1.248, 8.256, 9.979], [2.23, 0.128, 9.244], [0.096, 3.127, 8.268], [0.292, 1.224, 3.154], [5.285, 3.0, 6.78], [9.032, 1.306, 6.743], [7.442, 8.62, 1.116], [1.258, 8.014, 4.739], [10.115, 4.678, 10.507], [3.89, 3.53, 4.475], [7.031, 8.979, 6.089], [4.736, 8.191, 5.16], [4.3, 4.337, 8.795], [7.651, 3.112, 7.819], [6.785, 4.148, 4.828], [7.177, 7.04, 4.06]]}}, "structure_relaxed_by_dft": {"cubic_cell_side_angstrom": 10.824, "positions_angstrom": {"Al": [[8.327, 0.772, 10.701], [3.845, 4.254, 7.004], [10.407, 0.437, 1.723], [5.508, 7.587, 3.63], [3.229, 4.466, 10.177], [9.294, 2.486, 8.019], [5.067, 4.74, 4.576]], "Hf": [[7.544, 1.783, 2.654], [5.886, 3.055, 8.782], [0.168, 2.825, 10.443], [3.674, 6.458, 1.449], [8.146, 8.906, 4.243], [5.536, 10.301, 8.833], [2.398, 7.121, 8.348], [1.21, 3.077, 3.422], [0.246, 6.484, 10.373], [7.151, 7.192, 10.32], [4.304, 1.829, 3.507], [9.345, 4.75, 1.601], [5.419, 10.25, 5.451], [0.868, 4.156, 6.6], [10.063, 0.883, 4.871], [0.522, 10.119, 9.774], [8.336, 10.044, 7.531], [6.133, 4.544, 1.294], [7.106, 2.3, 5.958], [5.667, 7.361, 6.831], [0.097, 8.715, 6.279], [0.388, 6.553, 3.671], [5.73, 9.778, 1.493], [9.098, 6.257, 7.71], [8.267, 5.477, 4.95], [9.501, 8.519, 1.346]], "La": [[3.268, 1.177, 0.226], [2.362, 0.674, 6.954], [2.279, 9.496, 3.409]], "O": [[6.552, 3.501, 10.567], [7.507, 0.069, 9.251], [2.085, 6.913, 2.509], [3.996, 4.474, 0.951], [0.26, 6.163, 8.359], [7.366, 6.288, 6.594], [6.923, 0.543, 1.058], [2.417, 6.045, 10.362], [9.59, 7.981, 3.277], [8.87, 10.629, 3.122], [9.545, 10.287, 0.222], [4.217, 0.12, 2.193], [2.547, 3.012, 6.909], [9.37, 7.603, 10.336], [3.646, 0.307, 4.833], [6.669, 8.521, 8.609], [7.765, 5.867, 1.016], [6.158, 1.158, 4.378], [10.432, 10.371, 8.064], [4.491, 8.183, 2.244], [4.922, 1.396, 9.259], [7.752, 5.829, 9.077], [2.389, 5.459, 7.192], [4.763, 9.766, 10.574], [6.584, 0.454, 6.864], [9.332, 1.844, 9.65], [0.879, 10.473, 5.387], [9.291, 8.25, 7.647], [10.543, 6.565, 1.538], [2.127, 3.141, 10.174], [9.276, 9.899, 5.604], [4.777, 5.579, 6.095], [9.509, 4.578, 6.465], [7.777, 3.748, 2.292], [9.642, 5.157, 3.533], [8.532, 2.194, 4.405], [2.65, 2.184, 2.43], [4.402, 9.998, 7.211], [5.0, 5.819, 3.11], [0.441, 9.6, 1.857], [9.842, 6.965, 5.558], [1.178, 4.866, 4.563], [0.517, 2.461, 5.355], [0.763, 0.973, 0.362], [5.633, 2.669, 2.272], [0.331, 3.641, 1.726], [4.312, 7.312, 8.271], [9.157, 1.757, 1.296], [6.277, 9.429, 3.553], [1.739, 8.659, 7.364], [5.427, 6.477, 0.281], [1.237, 8.253, 9.979], [2.218, 0.12, 9.222], [0.102, 3.124, 8.26], [0.282, 1.252, 3.151], [5.279, 2.997, 6.779], [9.019, 1.309, 6.731], [7.436, 8.602, 1.11], [1.243, 7.991, 4.751], [10.11, 4.663, 10.485], [3.824, 3.528, 4.431], [7.02, 8.954, 6.073], [4.73, 8.177, 5.145], [4.317, 4.35, 8.805], [7.65, 3.103, 7.813], [6.742, 4.126, 4.821], [7.17, 7.017, 4.035]]}}, "run_times": ["melt and quench on the learned potential PET-MAD-S 1.6 (with VASP's single points, to correct its pressure), 6 runs (100 to 103 atoms): 3,838 to 7,749 s each on 4 vCPUs (AMD EPYC, Intel Xeon).", "r²SCAN+rVV10 relaxation in VASP, 6 runs (100 to 103 atoms): 350 to 3,357 s each on 16 vCPUs (AMD EPYC, Intel Xeon).", "r²SCAN response to a field in VASP, 4 runs (100 to 103 atoms): 1,027 to 2,878 s each on 16 vCPUs (AMD EPYC, Intel Xeon).", "r²SCAN+rVV10 force constants in VASP, 4 runs (100 to 103 atoms): 614 to 1,215 s each on 16 vCPUs (AMD EPYC, Intel Xeon).", "r²SCAN+rVV10 elastic constants in VASP, 5 runs (100 to 103 atoms): 1,028 to 2,145 s each on 16 vCPUs (AMD EPYC, Intel Xeon).", "HSE06 levels in VASP, 4 runs (100 to 103 atoms): 189 to 430 s each on 16 vCPUs (AMD EPYC, Intel Xeon).", "r²SCAN optical spectrum in VASP, 4 runs (100 to 103 atoms): 740 to 1,068 s each on 16 vCPUs (AMD EPYC, Intel Xeon).", "r²SCAN+rVV10 elastic constants in VASP, with no result: 1,677 s on 16 vCPUs (AMD EPYC)."]}